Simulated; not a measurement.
{"formula": "YBC", "space_group": "C2/m", "property": "relaxed structure and formation energy", "method": {"name": "r²SCAN", "program": "dft", "known_error": "On alloys and other crystals with few anions or none in our tests, it missed measured formation enthalpies by 0.05 eV per atom and volumes by 1.5% on average. Its competing phases and elements may have used any of our builds. Put on one zero, their energies agreed within 0.13 meV per atom in nine of ten, but about one magnetic run in fifty ended in another state."}, "notes": ["A learned potential took the relaxation's first steps, and DFT finished it. No distortion of lower symmetry was looked for, except any that an order of spins or orbitals brings, so the crystal may be unstable against one.", "The hull is built from a list of measured and predicted phases of these elements, in the same method. Most of those were relaxed by a learned potential and then loosely by DFT, which in a few left the potential's cell as it was.", "In our tests the cohesive energies of 22 transition metals missed by 0.4 eV per atom on average, and a compound carries its elements' errors in proportion.", "The states at the Fermi level are averaged over about 0.1 eV.", "The formation energy is relative to hcp Y (ferromagnetic in r²SCAN, unlike the real metal; the moments lower that metal by about 40 meV per Y atom), α-rhombohedral B and graphite."], "values": {"formation_energy_eV_per_atom": -0.582, "energy_above_hull_meV_per_atom": 26, "cohesive_energy_eV_per_atom": 6.56, "band_gap_eV": 0.0, "states_at_fermi_level_per_eV_per_atom": 0.21, "unenhanced_sommerfeld_coefficient_mJ_per_K2_per_mol_of_atoms": 0.49, "density_g_per_cm3": 4.39, "volume_Å3_per_atom": 14.09, "magnetic_order": "none", "dimensions_of_bonding": 3, "is_polar": false, "nearest_neighbours_Å": {"B–C": 1.43, "Y–C": 2.39}, "neighbours": {"Y": "5 C (1 at 2.39, 2 at 2.55 and 2 at 2.57 Å), 4 B (2 at 2.77 and 2 at 2.93 Å) and 8 Y at 3.58 to 3.65 Å [2 more B at 3.32 Å]", "B": "1 C at 1.43 Å, 1 B at 1.60 Å (C–B–B 155°) and 4 Y (2 at 2.77 and 2 at 2.93 Å)", "C": "1 B at 1.43 Å and 5 Y (1 at 2.39, 2 at 2.55 and 2 at 2.57 Å)"}, "lowest_mixture_of_other_formulas": [{"formula": "Y4B3C4", "space_group": "P-1", "share_of_atoms": 0.733, "formation_energy_eV_per_atom": -0.607, "structure_is_by_analogy": true}, {"formula": "YB2C", "space_group": "P4_2/mbc", "share_of_atoms": 0.267, "formation_energy_eV_per_atom": -0.611, "structure_is_from": "the Materials Project"}], "energy_above_that_mixture_meV_per_atom": 26}, "structure": {"cell": {"a": 12.998, "b": 3.611, "c": 3.622, "beta": 96.07}, "sites": [["Y", "4i", 0.1511, 0, 0.2037], ["B", "4i", 0.4464, 0, 0.3687], ["C", "4i", 0.3363, 0, 0.2882]], "relaxed_in": "r²SCAN", "before_relaxation": {"source": "a calculated one from the Alexandria database", "space_group": "C2/m", "cell": {"a": 12.936, "b": 3.617, "c": 3.628, "beta": 95.19}, "sites": [["Y", "4i", 0.1504, 0, 0.2055], ["B", "4i", 0.4474, 0, 0.3634], ["C", "4i", 0.3364, 0, 0.2848]]}}, "notes_on_the_results": {"notes": ["Through its 5 C, Y shares edges with 8 Y, and corners with 4 Y (Y–C–Y 173°). That count leaves out B.", "Another structure of this formula, one from the Materials Project in space group P6_3/mmc, lies 228 meV per atom above the crystal.", "The relaxed crystal is itself among the listed phases, one from Alexandria.", "No lower state came from starting with parallel spins.", "Its electrons could fill whole bands, but these overlap the next by at least 1.49 eV."]}, "run_times": {"relaxation_and_ground_state": ["The learned potential PET-MAD, first guess at the structure, which DFT may not use (6 atoms): 9 s on 4 vCPUs (Intel Xeon).", "r²SCAN single point, 5 runs (6 atoms): from 8 s (120 k-points, spin-polarised) to 14 s (1,080 k-points) on 4 vCPUs (AMD EPYC), summing to 51 s.", "r²SCAN relaxation (6 atoms, 450 k-points, 7 steps): 7 s on 16 vCPUs (AMD EPYC).", "r²SCAN single point with band energies (6 atoms, 540 k-points, bands at 691 k-points): 7 s on 16 vCPUs (AMD EPYC).", "Together these used 7.7 vCPU-minutes."]}}